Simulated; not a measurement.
{"title": "A matched pair for the selective deposition of Ru: RuO₄, with no inhibitor, on H-terminated Ge and on SiO₂", "precursor": "RuO₄ [ruthenium tetroxide]", "series": ["Selective deposition: RuO₄ [ruthenium tetroxide], with no inhibitor, on two surfaces. The first is each member in turn, and the second is amorphous SiO₂ with 4.1 OH per nm²", "Selective deposition: each precursor, with no inhibitor, on two surfaces. The first is Ge(100)-(2×1), with one H on each dimer atom, and the second is amorphous SiO₂ with 4.1 OH per nm²"], "method": "Plane-wave PAW DFT, on periodic slabs. Learned potentials quenched any glass and proposed the poses and paths, and r²SCAN+rVV10 refined the lowest, so it gives the structures, bond lengths and charges. The other functionals' energies are single points on those structures, with hybrids only where the slab has a gap. A lower pose or path may exist, and only a few sorts of first reaction were searched.", "known_errors": "Such calculations failed our test of whether they predict a measured selectivity. A kinetic rule, which we fixed beforehand, turned their energies into a call of growth on one surface, on the other, or with no selectivity. It was right for 22 of 50 published cases (44%), where always saying “no selectivity” is right for 25. Of the 25 selective cases it got 6 and had 3 backwards, and it called 9 of the other 25 selective. Where all the functionals agreed it was right for 19 of 38. On 24 further cases it got 11, as does that same guess. This tests the slabs, the energies and that rule together, and says nothing of any one energy's accuracy. The simpler comparisons of rates that are given here weren't tested themselves, and neither they nor the methods' agreement should be read as a forecast of whether or where a film grows. Each surface is one small, ideal patch, which is taken to stay as it is. A rate is that of the most reactive site that was found, however scarce, so a face with few such sites can seem as reactive as one with many. Steps, grain boundaries, dirt, later reactions, the precursor's decomposition in the gas and the growth of nuclei are left out, so a ratio of first steps' rates isn't a film's selectivity. This method's transition states missed our check against measurements: r²SCAN+rVV10 put 18 of 19, mostly of small molecules on silicon and metals, lower against the gas than experiments do, and was off by 0.38 eV on average (76% of their mean size, or 3.7 decades in a rate at 250 °C), and rev-vdW-DF2 by 0.30 eV (59%). A second check judged r²SCAN+rVV10's mean errors by pass marks that we fixed beforehand. Its measurements are mostly of small molecules, and its desorptions mostly of weakly bound ones, near 200 K. The 55 free-energy barriers to desorption from metals were 22% off, mostly too high, which passes, but is no better than guessing one value for all (rev-vdW-DF2 was 30% off, mostly too low, and misses). Without Au and Ag r²SCAN+rVV10's error is 32%, which would miss. The 31 on bare oxides and graphite were 18% off, which passes (rev-vdW-DF2 was 29% off, and misses). The 20 prefactors of desorption were 1.5 decades off, mostly too high, which only just passes, but is no better than guessing one value for all. The 16 free-energy barriers to a first reaction on metals were 26% off, mostly too low, which misses (rev-vdW-DF2 was 26% off, mostly too low, and misses). The 14 free-energy barriers to a layer's decomposition on metals were 51% off, mostly too high, which misses, and is no better than guessing one value for all (rev-vdW-DF2 was 50% off, and misses). The worst was four times too high, in a perfect layer that left its fragments no free site, and 3 more layers gave no value. The 10 chances that a precursor reacts at a collision were 4.2 decades off, too high in 8, which misses, and is no better than guessing one value for all (rev-vdW-DF2 was 4.0 decades off, too high in 8, and misses). About half of those references are our estimates from the dose that saturates a face, whereas the calculation is for its best site. The 12 chances that H₂ or CH₄ reacts at a collision with a metal were 1.6 decades off, too high in 12, which passes (rev-vdW-DF2 was 1.0 decades off, too high in 10, and passes). The 43 full layers' densities were 27% off, which misses. On metals the outcome was right for 42 of 43 molecules that react on heating, and 18 of 27 that leave whole, which misses. Another 5 of its slowest cases hadn't ended. No rate was checked for a precursor of Mo, Ru or Hf, on a native oxide, or for any precursor on a layer. Our H-terminated Ge(100) is taken to keep all its H, but a dimer's loss of H₂ costs only 1.3 eV on average in r²SCAN+rVV10. So a hot face has some bare dimers, whose reactions are left out, and can outweigh those that are given. The SiO₂ slab isn't in its lowest form. The values here count from the slab as it was prepared, unless they say otherwise.", "definitions": "Energies are electronic ones, in eV, with no zero-point term. A binding energy, a top and a reaction energy count from the surface and the molecule apart, and are negative where they lie lower. A reaction's top is its highest saddle, or what stands in for one, and its products may lie higher still. Its barrier is that top above the whole molecule's bound state, as it's given. No barrier was searched between that state and the gas or a path's start, so the desorption barrier is taken as the binding's size. A reaction's values are those of the site where its path was followed, and its product may lie lower at another. A table of the fastest reaction's rates takes each method's own fastest at each temperature. A star marks what is bound to the surface, and ·H a molecule or ligand that has taken up a hydrogen.", "rates": {"about": "Rates are by transition-state theory, from each named method's energies on r²SCAN+rVV10's structures, with a value for each temperature. The spread is the range of the methods' logarithms. rev-vdW-DF2 and optB88-vdW are close kin, so their agreement shows little. Gases are ideal, with their translation, rigid rotation, symmetry number and spin. Calculated vibrations are r²SCAN+rVV10's harmonic ones, of the whole molecule and of the surface's light atoms that it engages. A small imaginary one counts as real, and any under 50 cm⁻¹ is raised to that. Every site is taken to cover 0.2 nm², to match the calculated one, to ignore its neighbours and to trap each molecule that strikes it while it's empty. Desorption follows from that by detailed balance. “At once” marks a constant over kT/h, about 10¹³ s⁻¹, where this theory fails and no spread is given. A reaction's rate is how fast an unreacted site is converted for good, if that were its only reaction. A product can fall back until its by-product leaves, or until a further step uses it up, which is assumed to take a second. Only the time that a site spends unreacted is counted, so a rate can exceed that step's. The rate includes the wait for a molecule, so it can't exceed the collisions, and methods that all reach that limit may still differ on the barrier. Tunnelling, other conformers and a weakly bound molecule's free gliding are left out, so the spread isn't the whole error. These are single steps on an ideal face, and not rates of growth.", "celsius": [150, 250, 350], "pressures_Pa": {"precursor": 10}}, "surfaces": {"H-terminated Ge": {"is": "Ge(100)-(2×1), with one H on each dimer atom", "slab's_band_edges_from_the_vacuum_eV": {"r²SCAN+rVV10": {"highest_filled": -4.93, "lowest_empty": -3.54}, "HSE06-D3(BJ)": {"highest_filled": -5.11, "lowest_empty": -3.32}}}, "SiO₂": {"is": "amorphous SiO₂ with 4.1 OH per nm²", "note": "This is one patch of 1.5 nm² of one glass, whose sites differ from each other and from other patches'. It has strained small rings, and hollows about 5 Å deep.", "slab's_band_edges_from_the_vacuum_eV": {"r²SCAN+rVV10": {"highest_filled": -8.15, "lowest_empty": -1.93}, "HSE06-D3(BJ)": {"highest_filled": -9.09, "lowest_empty": -1.75}}}}, "precursor_on_the_clean_surfaces": {"H-terminated Ge": {"cell": "1.28 nm², 80 atoms before the gas, 2×2 k-points and 540 eV", "doubts": ["Some of these results are doubtful; see the notes after them."], "whole_molecule": {"held_by": "no bond or hydrogen bond, going by distances", "shortest_distances_Å": {"its O to the face's Ge": 3.01}, "binding_energy_eV": {"r²SCAN+rVV10": -0.6, "rev-vdW-DF2": -0.5, "optB88-vdW": -0.65, "HSE06-D3(BJ)": -0.54, "spread": "0.15 eV (25%)"}, "vibrations": "calculated", "desorption": {"log10_prefactor_per_second_at_250_C": 15.2, "log10_rate_constant_per_second": {"r²SCAN+rVV10": [9.3, 10.4, 11.2], "rev-vdW-DF2": [10.4, 11.4, 12.0], "optB88-vdW": [8.6, 9.9, 10.8], "HSE06-D3(BJ)": [9.9, 11.0, 11.6], "spread": [1.8, 1.5, 1.2]}}}, "fastest_reaction_by_r²SCAN+rVV10_at_250_C": {"equation": "Ge–H* + RuO₄ → Ge–(RuO₄·H)*", "doubts": ["Some of these results are doubtful; see the notes after them."], "sort": "addition of the face's Ge–H to its oxo ligand", "lengths_at_its_top_Å": {"Ge–H, parting": 1.59, "H–O, forming": 1.73, "O–Ge, forming": 2.56}, "barrier_eV": {"r²SCAN+rVV10": 0.17, "rev-vdW-DF2": 0.12, "optB88-vdW": 0.15, "HSE06-D3(BJ)": 0.09, "spread": "0.08 eV (47%)"}, "top_eV": {"r²SCAN+rVV10": -0.42, "rev-vdW-DF2": -0.38, "optB88-vdW": -0.5, "HSE06-D3(BJ)": -0.45, "spread": "0.12 eV (29%)"}, "reaction_energy_eV": {"r²SCAN+rVV10": -2.65, "rev-vdW-DF2": -2.31, "optB88-vdW": -2.47, "HSE06-D3(BJ)": -3.3, "spread": "0.99 eV (37%)"}, "vibrations": "calculated", "log10_prefactor_per_second_at_250_C": 12.6, "notes_on_the_results": {"doubts": ["Another proposed path, which might be lower, came to nothing in DFT.", "Its reaction energy is that of a lower form of the product, to which no way was calculated."]}}, "log10_rate_of_the_fastest_reaction_per_site_per_second": {"r²SCAN+rVV10": [4.3, 4.2, 4.0], "rev-vdW-DF2": [4.3, 4.0, 3.8], "optB88-vdW": [4.3, 4.2, 4.1], "HSE06-D3(BJ)": [4.3, 4.2, 4.1], "spread": [0.0, 0.2, 0.3]}, "notes_on_the_results": {"doubts": ["In r²SCAN+rVV10 the bound molecule closes the slab's gap, so part of an electron has probably moved between them, and the binding may depend more than usual on the cell and the functional."]}}, "SiO₂": {"cell": "1.45 nm², 101 atoms before the gas, 1×1 k-points and 540 eV", "whole_molecule": {"held_by": "no bond or hydrogen bond, going by distances", "shortest_distances_Å": {"its Ru to the face's O": 3.24}, "bader_charge_of_the_bound_molecule_e": -0.02, "binding_energy_eV": {"r²SCAN+rVV10": -0.64, "rev-vdW-DF2": -0.49, "optB88-vdW": -0.7, "HSE06-D3(BJ)": -0.7, "ωB97M-V": -0.62, "spread": "0.21 eV (33%)"}, "vibrations": "calculated", "desorption": {"log10_prefactor_per_second_at_250_C": 15.2, "log10_rate_constant_per_second": {"r²SCAN+rVV10": [8.9, 10.1, 10.9], "rev-vdW-DF2": [10.6, 11.5, 12.1], "optB88-vdW": [8.2, 9.5, 10.4], "HSE06-D3(BJ)": [8.2, 9.6, 10.5], "ωB97M-V": [9.1, 10.3, 11.1], "spread": [2.4, 2.0, 1.7]}}}, "fastest_reaction_by_r²SCAN+rVV10_at_250_C": {"equation": "O–H* + RuO₄ → O–RuO₃(OH)*", "doubts": ["Some of these results are doubtful; see the notes after them."], "sort": "addition of the face's O–H to its oxo ligand", "lengths_at_its_top_Å": {"O–H, parting": 1.39, "H–O, forming": 1.07, "Ru–O, forming": 2.22}, "bader_charge_of_the_gas's_atoms_at_its_end_e": -0.1, "barrier_eV": {"r²SCAN+rVV10": 1.28, "rev-vdW-DF2": 1.2, "optB88-vdW": 1.24, "HSE06-D3(BJ)": 1.5, "ωB97M-V": 1.59, "spread": "0.39 eV (30%)"}, "top_eV": {"r²SCAN+rVV10": 0.64, "rev-vdW-DF2": 0.71, "optB88-vdW": 0.53, "HSE06-D3(BJ)": 0.81, "ωB97M-V": 0.97, "spread": "0.44 eV (69%)"}, "reaction_energy_eV": {"r²SCAN+rVV10": 0.51, "rev-vdW-DF2": 0.62, "optB88-vdW": 0.41, "HSE06-D3(BJ)": 0.64, "ωB97M-V": 0.67, "spread": "0.26 eV (51%)"}, "vibrations": "calculated", "log10_prefactor_per_second_at_250_C": 11.0, "notes_on_the_results": {"doubts": ["By r²SCAN+rVV10 at 250 °C its product mostly falls back, so its rate rests on the assumed further step, and would be higher if that is quicker."]}}, "log10_rate_of_the_fastest_reaction_per_site_per_second": {"r²SCAN+rVV10": [-19.1, -17.8, -16.9], "rev-vdW-DF2": [-20.4, -18.8, -17.7], "optB88-vdW": [-17.9, -16.8, -16.0], "HSE06-D3(BJ)": [-20.7, -19.1, -17.9], "ωB97M-V": [-21.1, -19.4, -18.2], "spread": [3.2, 2.6, 2.2]}}}, "comparison": {"about": "These are calculated steps on ideal slabs, and no forecast of whether or where a film grows, even where the methods agree. A rule that we built on such steps called 22 of 50 published cases of selective deposition rightly (44%), where always saying “no selectivity” gets 25. What follows comes from the same states as the rates above. The precursor's uptake is how often an empty site gains it for at least a second. Where the bound molecule stays that long, every collision is assumed to count, less any that a calculated saddle before that state turns back. Otherwise it's the collisions times the chance of its likeliest reaction that leaves its central atom there. It has a range where a product can fall back or carry that atom off, or where the whole molecule, if it ignored its neighbours, would fill most sites but leaves within a second, as the further step that uses that state up takes a second or no time. Where r²SCAN+rVV10 has a by-product leave within that second, its calculated exit is the further step, and gives no range.", "log10_of_the_precursor's_uptake_on_H-terminated Ge_over_that_on_SiO₂": {"r²SCAN+rVV10": ["11.3 to 23.4", "9.9 to 22.0", "8.8 to 20.8"], "rev-vdW-DF2": ["12.2 to 24.6", "10.5 to 22.9", "9.2 to 21.5"], "optB88-vdW": ["10.1 to 22.2", "9.0 to 21.0", "8.1 to 20.2"], "HSE06-D3(BJ)": ["13.3 to 25.0", "11.6 to 23.3", "10.3 to 22.0"], "spread": [3.2, 2.6, 2.2]}, "at_250_C": "By r²SCAN+rVV10, on H-terminated Ge the precursor is taken up by reacting (Ge–H* + RuO₄ → Ge–(RuO₄·H)*), at about 10^4 s⁻¹. On SiO₂ the precursor is taken up by reacting (O–H* + RuO₄ → O–RuO₃(OH)*), at under 10^-10 s⁻¹, or at about 10^-6 s⁻¹ if that product, which can fall back, is used up at once. Its calculated uptake is at least tenfold faster on H-terminated Ge by all 4 methods."}, "run_times": {"about": "Measured hours of all the calculations that this pair draws on, most of which other records share. A card is a GPU.", "programs": ["dft", "dft", "PET-MAD-S 1.6.0", "dft-python", "simple-dftd3 1.7"], "r²SCAN+rVV10": {"core_hours": 236.78}, "rev-vdW-DF2": {"core_hours": 16.74}, "optB88-vdW": {"core_hours": 15.1}, "HSE06-D3(BJ)": {"core_hours": 131.0, "card_hours": 0.03}, "ωB97M-V": {"core_hours": 0.08, "card_hours": 0.05}, "searches, and other runs": {"core_hours": 62.78, "card_hours": 0.06}}}